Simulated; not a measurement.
{"formula": "Na2Cu5Si4O14", "space_group": "P-1", "property": "surface energy and band edges", "of": {"face": "(0 1 0)", "termination": "Cu, with CuO at 0.26 Å beneath it as cut"}, "method": {"name": "r²SCAN on a slab, with HSE06 for the band edges that are marked so", "program": "dft", "known_error": "Magnets with a gap are untested, and on ten faces of other crystals ionisation energies were on average 0.8 eV too low in r²SCAN and 0.4 eV off in HSE06, and up to 1.7 and 1.1 too low."}, "notes": ["The slab was started in the crystal's magnetic order, and no other was tried at the face.", "The band edges are the crystal's own, and leave out the face's states in the gap.", "The moments are sizes, for each element's outermost atoms, however deep those lie. Each is within a sphere whose radius is about 0.4 of its atom's shortest bond, so a change in that bond at the face changes the value by that alone.", "The cut breaks 13.0 Cu–O (1.90 to 1.96 Å) bonds per nm², for the two new faces together.", "The slab's atoms weren't shaken in DFT, so any distortion that orders the orbitals at the face may have been missed. In our tests with a U on six faces whose ions have a choice of orbitals, shaking lowered two surface energies, by 12 and 23%.", "The slab is bare and stoichiometric. A learned potential (PET-OMat) chose its cut and starting positions, from which r²SCAN relaxed it, with its middle held. A reconstruction may have been missed.", "The remaining notes are on the crystal's structure and ground state.", "r²SCAN can choose the wrong magnetic order, or give one to a crystal that really has none."], "caution": "Some of these results are doubtful; see the notes after them.", "values": {"surface_energy_J_per_m2": 0.89, "ionisation_energy_eV": 6.22, "electron_affinity_eV": 4.58, "ionisation_energy_hse06_eV": 7.07, "electron_affinity_hse06_eV": 3.03, "gap_at_face_eV": 0.54, "empty_surface_states_below_conduction_bottom_eV": 1.09, "tensile_surface_stress_averaged_over_directions_N_per_m": -0.7, "outer_atoms_move_out_from_slab_middle_A": {"Cu": -0.52}, "moment_within_spheres_of_topmost_atoms_μB": {"Cu": 0.55}, "their_moment_within_spheres_in_the_crystal_μB": {"Cu": 0.68}}, "structure": {"cell": {"a": 5.784, "b": 7.792, "c": 8, "alpha": 63.75, "beta": 87.2, "gamma": 69.06}, "sites": [["Na", "2i", 0.2709, 0.8661, 0.4416], ["Cu", "1a", 0, 0, 0], ["Cu", "2i", 0.0832, 0.6071, 0.8196], ["Cu", "2i", 0.3116, 0.5674, 0.2729], ["Si", "2i", 0.1914, 0.212, 0.5905], ["Si", "2i", 0.4851, 0.7596, 0.8628], ["O", "2i", 0.012, 0.7969, 0.2566], ["O", "2i", 0.0765, 0.1939, 0.4218], ["O", "2i", 0.2206, 0.3619, 0.0542], ["O", "2i", 0.3015, 0.391, 0.5276], ["O", "2i", 0.3053, 0.7788, 0.0219], ["O", "2i", 0.4067, 0.6388, 0.7646], ["O", "2i", 0.4373, 0.9943, 0.704]], "relaxed_in": "r²SCAN", "starting_structure": "a calculated one from the Materials Project", "slab": {"atoms": 150, "thickness_A": 19.4, "surface_cell": {"a": 5.78, "b": 16.0, "gamma": 92.8}}}, "ground_state": {"method": "r²SCAN", "program": "dft", "energy_above_hull_meV_per_atom": 29, "magnetic_order": "antiferromagnetic"}, "notes_on_the_results": {"notes": ["Relaxing forms new Cu–O bonds of 1.80 Å in place of severed ones.", "It moves Cu atoms by up to 2.5 Å, so the values are of a face that has rearranged, and may no longer end as it was cut.", "The remaining notes are on the crystal's structure and ground state.", "Without a U, the gap in r²SCAN of a compound with moments on an open d shell can be several times too narrow."]}, "run_times": {"this_property": ["The learned potential PET-OMat, first guess at the structure, which DFT may not use (50 atoms): 25 s on 4 vCPUs (AMD EPYC).", "The learned potential PET-OMat, screening and relaxations of candidate slabs, 5 runs: from 6 s (at most 96 atoms) to 43 min (at most 200 atoms, 13 faces) on 16 vCPUs, summing to 66 min.", "r²SCAN relaxation in a fixed cell, 8 runs (spin-polarised, cell with vacuum): from 3.1 min (100 atoms, 6 k-points, 8 steps) to 26 min (150 atoms, 15 k-points, 6 steps) on 16 vCPUs, summing to 1.7 h.", "r²SCAN relaxation in a fixed cell, 2 runs (spin-polarised, cell with vacuum): 9.0 min (250 atoms, 15 k-points, 7 steps) and 26 min (300 atoms, 10 k-points, 8 steps) on 32 vCPUs.", "r²SCAN single point, 2 runs (spin-polarised): 4 s (50 atoms, 60 k-points) and 23 s (150 atoms, 28 k-points, cell with vacuum) on one H100 GPU.", "r²SCAN single point, 9 runs (spin-polarised): from 2.0 min (100 atoms, 6 k-points, cell with vacuum) to 52 min (200 atoms, 21 k-points, cell with vacuum) on 16 vCPUs (Intel Xeon), summing to 2.1 h.", "r²SCAN single point, 2 runs (spin-polarised, cell with vacuum): 20 min (250 atoms, 28 k-points) and 44 min (300 atoms, 21 k-points) on 32 vCPUs.", "r²SCAN single point with band energies (250 atoms, 28 k-points, bands at 17 k-points, spin-polarised, cell with vacuum): 32 min on 32 vCPUs (Intel Xeon).", "r²SCAN single point with band energies, 3 runs (spin-polarised): from 28 s (50 atoms, 16 k-points, bands at 1 k-point) to 43 min (300 atoms, 8 k-points, bands at 11 k-points, cell with vacuum) on 16 vCPUs (Intel Xeon), summing to 50 min.", "HSE06 single point with band energies (50 atoms, 16 k-points, bands at 4 k-points, spin-polarised): 2.5 min on 32 vCPUs (Intel Xeon).", "HSE06 single point (100 atoms, 6 k-points, spin-polarised, cell with vacuum): 30 min on 16 vCPUs (Intel Xeon).", "Together these used 172 vCPU-hours and 27 s of an H100.", "These runs were for 4 cuts of its faces together."]}}